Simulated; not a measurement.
{"formula": "CaTi3O7", "space_group": "Pnma", "property": "band gap under pressure", "method": {"name": "r²SCAN, from cells of slightly less and more volume with the shape and atoms relaxed, at 0 K", "program": "dft", "known_error": "In our tests of r²SCAN on nine mostly stiff crystals without moments, the gap's dE/d ln V was on average 1.0 eV from the measured one and its dE/dP 7 meV per GPa, though a soft crystal's error per GPa can be many times that."}, "notes": ["The remaining notes are on the crystal's structure and ground state.", "In a wide-gap oxide of Ti, V, Nb, Ta, Mo or W, the gap in r²SCAN is typically 0 to 15% below the measured edge of absorption, by our tests."], "caution": "Some of these results are doubtful; see the notes after them.", "values": {"gap_slope_with_pressure_meV_per_GPa": null, "gap_slope_with_log_volume_eV": null, "least_direct_gap_slope_with_log_volume_eV": null, "hydrostatic_bulk_modulus_GPa": 29.5}, "structure": {"cell": {"a": 10.282, "b": 10.553, "c": 5.375}, "sites": [["Ca", "4c", 0.0783, 0.25, 0.1924], ["Ti", "4c", 0.2939, 0.25, 0.7075], ["Ti", "8d", 0.1859, 0.5211, 0.7163], ["O", "4c", 0.4564, 0.25, 0.6892], ["O", "8d", 0.0314, 0.5667, 0.7351], ["O", "8d", 0.227, 0.1209, 0.4741], ["O", "8d", 0.2326, 0.1206, 0.9516]], "relaxed_in": "r²SCAN", "starting_structure": "a calculated one from the Materials Project"}, "ground_state": {"method": "r²SCAN", "program": "dft", "energy_above_hull_meV_per_atom": 92, "band_gap_eV": 3.32, "magnetic_order": "none"}, "notes_on_the_results": {"notes": ["With 2% less and more volume (steps of 0.02 in ln V), and the shape and atoms relaxed, the pressure changes by +0.57 and −0.61 GPa, which is a bulk modulus of 29.5 GPa. Each 1% of volume changes a by 0.89%, b by −0.01% and c by 0.12%.", "The r²SCAN gap changes by −56 meV when squeezed and by +41 meV when stretched. Those make no single slope. The squeezed side alone gives a dE/d ln V of 2.82 eV and the stretched side 2.05, and neither counts as a result.", "The least direct gap changes by −56 meV when squeezed and by +39 meV when stretched. Those make no single slope. The squeezed side alone gives a dE/d ln V of 2.81 eV and the stretched side 1.96, and neither counts as a result."]}, "run_times": {"this_property": ["r²SCAN relaxation in a fixed cell, 6 runs (44 atoms, 72 k-points): from 20 s (2 steps) to 58 s (5 steps) on 16 vCPUs, summing to 4.5 min.", "r²SCAN single point with band energies, 3 runs (44 atoms, 24 k-points, bands at 15 k-points): 14 to 17 s each on 16 vCPUs (Intel Xeon), summing to 48 s.", "Together these used 84 vCPU-minutes."]}}